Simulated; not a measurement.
{"formula": "PdF3", "space_group": "P321", "property": "plasma frequency and Fermi velocity", "method": {"name": "r²SCAN", "program": "The DFT code and BoltzTraP2 26.3.1", "known_error": "In our tests on 28 metals, its plasma frequencies missed the measured ones by 13% in the median and were mostly too high, most of all in the magnets Fe and FeSn, at 1.7 and 2.6 times the measured."}, "notes": ["BoltzTraP2 interpolated the bands from 161 irreducible k-points. The sums over the Fermi surface are at 300 K, without spin–orbit coupling. The plasma frequency is Drude's, unscreened. All electrons are taken to have one mean free path λ, which isn't calculated. Correlations that make electrons heavier are left out.", "These are the figures of the magnetic order that is given, and can change much with that order.", "The remaining notes are on the crystal's structure and ground state.", "A real form can lie above another if it is made at high pressure or temperature. DFT can also misrank two forms, as r²SCAN puts rutile above anatase, and hcp Co above bcc.", "Without a U, r²SCAN can turn an insulating oxide or halide with moments into a metal.", "r²SCAN can give a metal moments that are too large, or that the real one lacks, and can choose the wrong order."], "caution": "The crystal's structure or ground state is in some doubt; see the notes after the results.", "structure": {"cell": {"a": 5.213, "c": 7.256}, "sites": [["Pd", "1a", 0, 0, 0], ["Pd", "2d", "1/3", "2/3", 0.3424], ["F", "3f", 0.6252, 0, 0.5], ["F", "6g", 0.0641, 0.3406, 0.1847]], "relaxed_in": "r²SCAN", "starting_structure": "a calculated one from the Materials Project"}, "values": {"plasma_frequency_eV": 1.59, "rms_fermi_velocity_1e5_m_per_s": 2.47, "resistivity_times_mean_free_path_1e-16_ohm_m2": 51.4, "lowest_plasma_frequency_eV": 1.47, "highest_plasma_frequency_eV": 1.81, "resistivity_times_mean_free_path_along_best_axis_1e-16_ohm_m2": 42.0, "resistivity_times_mean_free_path_along_worst_axis_1e-16_ohm_m2": 57.9, "spin_polarisation_of_current_percent": -100}, "ground_state": {"method": "r²SCAN", "program": "dft", "energy_above_hull_meV_per_atom": 69, "magnetic_order": "ferrimagnetic"}, "notes_on_the_results": {"notes": ["The plasma frequency is 1.47 eV in the ab plane and 1.81 along c, with a root mean square of 1.59.", "The resistivity times λ is 57.9 × 10⁻¹⁶ Ω m² in the ab plane and 42.0 along c, with a harmonic mean of 51.4.", "The mean plasma frequency is 0.00 eV for the majority spin and 1.59 eV for the minority spin, which add in squares. In these sums the two spins have 0.00 and 0.23 states per eV and atom. With one relaxation time, the current's spin polarisation is 100%, in favour of the minority spin.", "The remaining notes are on the crystal's structure and ground state.", "The crystal lies 69 meV per atom above another structure of this formula, one from our own calculations in space group R-3.", "The Pd ions lie on a symmetry axis and, by a rough count from the net moment, may have their d level partly filled. Uniform strains that split it led to no clearly lower state, but no run started from a Jahn–Teller distortion that alternates from ion to ion. So r²SCAN could have missed a gap that needs such a distortion, or an order of the orbitals or charges."]}, "run_times": {"this_property": ["r²SCAN single point with band energies, 3 runs (12 atoms, 864 k-points, spin-polarised): from 30 s (bands at 60 k-points) to 44 s (bands at 320 k-points) on 16 vCPUs (AMD EPYC), summing to 1.9 min.", "BoltzTraP2, band interpolation and Boltzmann transport, 2 runs (12 atoms, 4 bands): 3 s (60 irreducible k-points) and 3 s (161 irreducible k-points) on 4 vCPUs (AMD EPYC).", "Together these used 31 vCPU-minutes."]}}